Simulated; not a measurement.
{"formula": "Bi2ZnMnO6", "space_group": "P4mm", "property": "refractive index and optical absorption", "method": {"name": "r²SCAN+U by independent particles, moved to HSE06's gap, without excitons, local fields, phonons or spin–orbit coupling", "program": "dft", "known_error": "We have no test on magnets, and in our tests on 54 other crystals with direct gaps over 1.2 eV, it missed the refractive index measured below the gap by 3% on average."}, "notes": ["In a magnet one shift for all transitions is crude, and those within an ion's own shell, which colour many such crystals, are missing. If p, d or f levels of Bi form a band edge, spin–orbit coupling mixes them, which can brighten a weak or forbidden transition, though not one that parity forbids, and can shrink the spread between polarisations.", "Spin–orbit coupling, which is left out, narrows the band gap by an estimated 0.05 eV, and may move the onsets by as much.", "The onsets share the error of HSE06's gap. In our tests on 44 magnetic insulators of 3d metals, HSE06 missed the measured gap, mostly an edge of absorption, by 0.7 eV on average, and was usually too wide.", "The remaining notes are on the crystal's structure and ground state.", "In our tests on oxides, the gap in r²SCAN with a U missed measured ones by 0.5 eV on average, and was about as often too wide as too narrow.", "r²SCAN+U can choose the wrong magnetic order, or give one to a crystal that really has none."], "caution": "Some of these results are doubtful; see the notes after them.", "structure": {"cell": {"a": 5.282, "c": 4.593}, "sites": [["Bi", "2c", 0.5, 0, 0], ["Zn", "1a", 0, 0, 0.4549], ["Mn", "1b", 0.5, 0.5, 0.4043], ["O", "1a", 0, 0, 0.8652], ["O", "1b", 0.5, 0.5, 0.7887], ["O", "4d", 0.259, 0.259, 0.2981]], "relaxed_in": "r²SCAN+U (U = 1.7 eV on Mn)", "starting_structure": "a calculated one from the Alexandria database"}, "values": {"refractive_index_at_long_wavelengths": 2.48, "electronic_permittivity": 6.16, "refractive_index_at_589_nm": 2.68, "refractive_index_at_589_nm_by_polarisation": {"across c": 2.77, "along c": 2.48}, "birefringence_at_long_wavelengths": 0.208, "birefringence_at_589_nm": 0.297, "abbe_number": null, "onset_of_direct_absorption_at_1_per_μm_eV": 2.41, "onset_above_band_gap_eV": 0.56, "onset_of_direct_absorption_at_10_per_μm_eV": 3.07, "direct_absorption_at_589_nm_per_μm": 0.069, "efficiency_of_an_ideal_solar_cell_0.5_μm_thick_by_direct_absorption_percent": 12.5}, "ground_state": {"method": "r²SCAN+U", "program": "dft", "energy_above_hull_meV_per_atom": 98, "magnetic_order": "antiferromagnetic"}, "notes_on_the_results": {"notes": ["Every transition is moved up by 0.86 eV, which makes the least direct gap 2.01 eV, as in HSE06. The band gap in HSE06 is 1.85 eV, and without phonons nothing is absorbed between the two.", "The transition across r²SCAN+U's least direct gap is forbidden or nearly so: its Kane energy 2|p|²/m is under 0.01 eV. No transition at that point up to 3.0 eV higher has a mean Kane energy of 1 eV.", "Direct absorption that is under 1 per μm, but can still matter in a thick piece, begins at the least direct gap of 2.01 eV.", "Some polarisation reaches 1 per μm at 2.26 eV, and at 2.63 eV all of them do, a spread of 0.36 eV. By axis, it is first reached at 2.26 eV across c and 2.63 eV along c.", "Up to 9 eV, the mean ε₂, smoothed by 0.1 eV, has a peak of 8.4 at 6.7 eV.", "Light of 589 nm lies above the direct gap, so the index there is the real part of a complex one, which we haven't tested and which can change fast with the wavelength. The mean index rises by 0.2264 from 656 to 486 nm, for an Abbe number of 7.4, which doesn't count, since the crystal absorbs at or near those wavelengths.", "Sunlight (AM1.5G) offers 18.4 mA/cm² above the band gap of 1.85 eV, of which a film 500 nm thick on a mirror, with no reflection at its front, absorbs 8.9 by direct transitions. With only the radiative loss of a perfect absorber with that gap, a film's efficiency would be 12.5%."]}, "run_times": {"this_property": ["HSE06 single point with band energies (20 atoms, 45 k-points, bands at 7 k-points, spin-polarised): 50 s on 16 vCPUs (AMD EPYC).", "r²SCAN+U single point with independent-particle optics (20 atoms, 144 k-points, 36-point k-mesh for the optics, 160 bands, k·p interpolation between the k-points, spin-polarised): 29 s on 16 vCPUs (AMD EPYC).", "r²SCAN+U single point with independent-particle optics (20 atoms, 144 k-points, 1 k-point for the optics, 36 empty bands, spin-polarised): 28 s on 16 vCPUs (AMD EPYC).", "Together these used 29 vCPU-minutes."]}}